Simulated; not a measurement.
{"formula": "AgInSnSe4", "space_group": "Imma", "property": "band gap under pressure", "method": {"name": "r²SCAN+rVV10, from cells of slightly less and more volume with the shape and atoms relaxed, at 0 K", "program": "dft", "known_error": "In our tests of r²SCAN on nine mostly stiff crystals without moments, the gap's dE/d ln V was on average 1.0 eV from the measured one and its dE/dP 7 meV per GPa, though a soft crystal's error per GPa can be many times that."}, "notes": ["The slopes leave out spin–orbit coupling, which can change them.", "The remaining notes are on the crystal's structure and ground state.", "r²SCAN+rVV10 puts Cu's and Ag's filled d levels too high, so such a compound's gap is typically 0.6 to 1.1 eV too narrow, and can close."], "values": {"gap_slope_with_pressure_meV_per_GPa": 44.9, "gap_slope_with_log_volume_eV": -2.81, "least_direct_gap_slope_with_log_volume_eV": -3.13, "hydrostatic_bulk_modulus_GPa": 62.5}, "structure": {"cell": {"a": 7.981, "b": 8.007, "c": 11.278}, "sites": [["Ag", "4e", 0, 0.25, 0.6331], ["In", "4c", 0.25, 0.25, 0.25], ["Sn", "4a", 0, 0, 0], ["Se", "8h", 0, 0.0168, 0.2386], ["Se", "8i", 0.2349, 0.25, 0.004]], "relaxed_in": "r²SCAN+rVV10", "starting_structure": "a calculated one from the Alexandria database"}, "ground_state": {"method": "r²SCAN+rVV10", "program": "dft", "energy_above_hull_meV_per_atom": 0, "band_gap_eV": 0.28, "band_gap_with_spin_orbit_eV": 0.27, "magnetic_order": "none"}, "notes_on_the_results": {"notes": ["With 1% less and more volume (steps of 0.01 in ln V), and the shape and atoms relaxed, the pressure changes by +0.64 and −0.61 GPa, which is a bulk modulus of 62.5 GPa. Each 1% of volume changes a by 0.35%, b by 0.31% and c by 0.34%.", "The r²SCAN+rVV10 gap changes by +28 meV when squeezed and by −28 meV when stretched, so dE/d ln V is −2.81 eV and dE/dP is 44.9 meV per GPa.", "The least direct gap changes by +32 meV when squeezed and by −31 meV when stretched, so its dE/d ln V is −3.13 eV and its dE/dP is 50.1 meV per GPa."]}, "run_times": {"this_property": ["r²SCAN+rVV10 relaxation in a fixed cell, 6 runs (14 atoms, 5×5×5 k-mesh): from 10 s (1 step) to 31 s (3 steps) on 16 vCPUs (Intel Xeon), summing to 2.2 min.", "r²SCAN+rVV10 single point with band energies, 3 runs (14 atoms, 4×4×4 k-mesh, bands at 77 k-points): 8 to 9 s each on 16 vCPUs (AMD EPYC), summing to 26 s.", "Together these used 42 vCPU-minutes."]}}